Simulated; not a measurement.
{"formula": "Ta5Si3", "space_group": "I4/mcm", "property": "surface energy and work function", "of": {"face": "(1 0 0)", "termination": "Ta, with Si at 0.54 Å beneath it as cut"}, "method": {"name": "r²SCAN on a slab", "program": "dft", "known_error": "In our r²SCAN tests, work functions were 0.2 eV too low on average and up to 0.7 (37 faces of 16 crystals), and five elements' mean surface energies within 21% of measurement; compounds' are untested."}, "notes": ["The surface stress is rough: in our test on one face of a metal, it went from 0.8 to 1.9 N/m with the mesh and the thickness.", "The cut breaks 31.5 Ta–Si (2.64 to 2.93 Å) and 23.7 Ta–Ta (2.89 to 3.16 Å) bonds per nm², for the two new faces together.", "The slab is bare and stoichiometric. A learned potential (PET-OMat) chose its cut and starting positions, from which r²SCAN relaxed it. A reconstruction may have been missed, and no other thickness was tried.", "The values leave out spin–orbit coupling.", "The remaining notes are on the crystal's structure and ground state.", "A real form can lie above another if it is made at high pressure or temperature. DFT can also misrank two forms, as r²SCAN puts rutile above anatase, and hcp Co above bcc."], "caution": "The crystal's structure or ground state is in some doubt; see the notes after the results.", "values": {"surface_energy_J_per_m2": 2.83, "work_function_eV": 4.5, "tensile_surface_stress_averaged_over_directions_N_per_m": 2.9, "outer_atoms_move_out_from_slab_middle_A": {"Ta": -0.18}}, "structure": {"cell": {"a": 9.957, "c": 5.094}, "sites": [["Ta", "4b", 0, 0.5, 0.25], ["Ta", "16k", 0.0751, 0.2198, 0], ["Si", "4a", 0, 0, 0.25], ["Si", "8h", 0.1653, 0.6653, 0]], "relaxed_in": "r²SCAN", "starting_structure": "a measured one from the Crystallography Open Database", "slab": {"atoms": 48, "thickness_A": 14.9, "surface_cell": {"a": 5.09, "b": 9.96, "gamma": 90.0}}}, "ground_state": {"method": "r²SCAN", "program": "dft", "energy_above_hull_meV_per_atom": 53, "magnetic_order": "none"}, "notes_on_the_results": {"notes": ["The remaining notes are on the crystal's structure and ground state.", "The crystal lies 53 meV per atom above another structure of this formula, a measured one (COD 1528331) in space group I4/mcm too but with its atoms arranged differently.", "Spin–orbit coupling takes the ground state's density of states at the Fermi level from 0.42 to 0.33 per eV per atom."]}, "run_times": {"this_property": ["The learned potential PET-OMat, first guess at the structure, which DFT may not use (16 atoms): 14 s on 4 vCPUs (AMD EPYC).", "The learned potential PET-OMat, screening and relaxations of candidate slabs, 4 runs (at most 112 atoms): from 66 s (1 face) to 2.2 min (12 faces) on 16 vCPUs, summing to 6.0 min.", "r²SCAN relaxation in a fixed cell, 4 runs (cell with vacuum): from 33 s (32 atoms, 64 k-points, 6 steps) to 71 s (64 atoms, 20 k-points, 6 steps) on 16 vCPUs (AMD EPYC), summing to 3.3 min.", "r²SCAN single point, 7 runs: from 38 s (32 atoms, 121 k-points, cell with vacuum) to 93 s (32 atoms, 480 k-points) on 16 vCPUs (AMD EPYC), summing to 6.4 min.", "r²SCAN single point (16 atoms, 960 k-points): 70 s on 4 vCPUs (AMD EPYC).", "Together these used 4.3 vCPU-hours.", "These runs were for 4 cuts of its faces together."]}}